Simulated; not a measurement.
{"formula": "Ga4SnS7", "space_group": "Pc", "property": "point defect", "of": {"defect": "Sb on Sn's site"}, "method": {"name": "HSE06 supercell at one k-point, with the atoms held where r²SCAN left them after a search in PBEsol, and corrected for its size", "program": "VASP 6.6.1, with our DFT code for the band gap and the permittivities, and pydefect 0.10.1 for the correction"}, "notes": ["Charges from +1 to −3 were calculated, in a supercell of 48 atoms whose images lie 9.7 Å apart. There, at one mean-value k-point, away from Γ, VASP relaxed 20 defect structures with PBEsol, and then, with r²SCAN, the best at each charge that the defect held. A relaxation stops, often at its first step in the second functional, once it is predicted to gain under 4 meV more in the first or 8 meV in the second, and that gain is counted. One that runs out of steps may have up to 50 meV left. The size correction (after Kumagai and Oba) uses a static permittivity of 8 to 21 by axis.", "Only the nearest neighbours are listed, so longer bonds may be left out.", "The remaining notes are on the crystal's structure and ground state.", "The gap in r²SCAN is typically 20 to 30% too narrow, by our tests."], "caution": "Some of these results are doubtful; see the notes after them.", "values": {"host_band_gap_eV": 3.24, "stable_charges": [1, -1, -3], "further_charges_may_be_stable": true, "transition_levels": [{"charges": "+1/-1", "above_valence_band_eV": 2.29, "below_conduction_band_eV": 0.95}, {"charges": "-1/-3", "above_valence_band_eV": 2.57, "below_conduction_band_eV": 0.67}]}, "structure": {"cell": {"a": 7.31, "b": 6.42, "c": 12.515, "beta": 106.36}, "sites": [["Ga", "2a", 0, 0.0605, 0], ["Ga", "2a", 0.2491, 0.4251, 0.508], ["Ga", "2a", 0.3703, 0.2469, 0.2424], ["Ga", "2a", 0.5044, 0.0726, 0.0022], ["Sn", "2a", 0.8489, 0.3677, 0.1984], ["S", "2a", 0.0916, 0.0642, 0.1915], ["S", "2a", 0.2163, 0.2435, 0.9294], ["S", "2a", 0.3629, 0.4198, 0.6924], ["S", "2a", 0.4771, 0.2628, 0.4367], ["S", "2a", 0.6029, 0.0608, 0.1935], ["S", "2a", 0.7325, 0.2586, 0.9565], ["S", "2a", 0.9626, 0.2702, 0.4358]], "relaxed_in": "r²SCAN", "starting_structure": "a measured one from the Crystallography Open Database"}, "ground_state": {"method": "r²SCAN", "program": "our DFT code", "energy_above_hull_meV_per_atom": 0, "magnetic_order": "none"}, "notes_on_the_results": {"notes": ["VASP then ran HSE06 on five of the defect's structures and on the perfect cell, with the atoms held. Those are the states that were stable in r²SCAN or might become so, and the hybrid hasn't tested any other charge. The valence-band top is the perfect cell's highest level, moved by r²SCAN's step from its k-point to the true top, and the gap of 3.2 eV is HSE06's by our DFT code. These values leave out spin–orbit coupling, which hardly changes the ground state's gap.", "As the Fermi level rises through the gap, the defect's charge goes from +1 to −1, then −3. (+1/−1) lies 2.29 eV above the valence-band top and 0.95 eV below the conduction-band bottom. It takes more than one electron at once, but there the charge 0 lies 0.05 eV higher, so near that a negative U isn't shown. (−1/−3) lies 2.57 eV above the valence-band top and 0.67 eV below the conduction-band bottom. It takes more than one electron at once (negative U), and there the charge −2 lies 0.30 eV higher.", "Counting from the valence-band top, the study from r²SCAN's energies, in the same gap, has (+1/0) at 2.24 eV; (0/−1) at 2.26 eV; (−1/−3) at 2.51 eV.", "At a charge of +1, it has 4 S at 2.52 to 2.85 Å, where Sn had 4 S at 2.65 to 2.99 Å, and lies 0.3 Å off the site. At a charge of −1, it has 2 S at 2.42 to 2.57 Å and 1 Ga at 2.68 Å, where Sn had 4 S at 2.65 to 2.99 Å (of which 2 S are now 3.13 to 3.68 Å away), and lies 1.0 Å off the site, and one S atom has moved 1.0 Å off its site. At a charge of −3, it has 1 S at 2.46 Å and 2 Ga at 2.61 to 2.65 Å, where Sn had 4 S at 2.65 to 2.99 Å (of which 3 S are now 3.39 to 3.75 Å away), and lies 1.2 Å off the site, and one Ga atom has moved 1.0 Å towards the defect's site.", "At a charge of −3 at least one starting structure didn't settle, or rearranged the whole cell, and is left out.", "HSE06 often makes so wide a gap too narrow, by a few tenths of an eV or, in the widest, by over 2 eV, so levels may lie further from one edge or both than is given, and one just inside the true gap may be missed."], "on_the_method": {"known_error": "Twenty donors' levels were 0.13 eV from measured ones on average, but the eight deeper than 0.1 eV were 0.3 off and the worst 1.2."}}, "run_times": {"this_property": ["Our DFT code, r²SCAN single point (24 atoms, 24 k-points): 23 s on 4 vCPUs (AMD EPYC).", "Our DFT code, HSE06 single point with band energies (24 atoms, 24 k-points, bands at 2 k-points): 3.1 min on 32 vCPUs (AMD EPYC).", "Our DFT code, r²SCAN single point with band energies (24 atoms, 36 k-points, bands at 4 k-points): 13 s on 16 vCPUs (AMD EPYC).", "Our DFT code, r²SCAN DFPT Γ-point phonons, permittivity and Born charges with their ground state (24 atoms, 36 k-points, further k-points of its own for the field's response): 2.8 min on 16 vCPUs (AMD EPYC).", "pydefect, finite-size charge corrections, 25 runs: 2 to 3 s each on 4 vCPUs, summing to 57 s.", "Its runs, timed or not, include those on the perfect crystal, and the semilocal search for the defect's structures."]}}